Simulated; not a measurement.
{"formula": "AgBiIn4S8", "space_group": "R3m", "property": "elastic stiffness", "method": {"name": "r²SCAN, from the stresses under strains of about 1% with the atoms relaxed, at 0 K", "program": "dft", "known_error": "In our tests of r²SCAN on semiconductors and insulators without moments, the bulk modulus was typically 6% from the measured one (167 crystals), and the shear modulus 4%, mostly too high (57)."}, "notes": ["The constants are the independent ones, in Voigt's notation, with x along a and y in the plane of a and b.", "The first three moduli are a polycrystal's, as Hill's means of Reuss's and Voigt's bounds, and they give the sound speeds and the Debye temperature. The hydrostatic bulk modulus is a single crystal's, in the limit of zero pressure. The minimum conductivity is Cahill's estimate of what vibrations alone would carry in the same solid fully disordered, at high temperature, and isn't the crystal's.", "An elastically stable crystal can still have unstable vibrations.", "The values leave out spin–orbit coupling.", "The remaining notes are on the crystal's structure and ground state.", "r²SCAN puts Cu's and Ag's filled d levels too high, so such a compound's gap is typically 0.6 to 1.1 eV too narrow, and can close."], "values": {"bulk_modulus_GPa": 67.1, "shear_modulus_GPa": 19.5, "young_modulus_GPa": 53.3, "poisson_ratio": 0.37, "elastically_stable": true, "elastic_constants_GPa": {"C11": 98.7, "C12": 52.5, "C13": 49.6, "C33": 103, "C44": 17.6, "C14": 9.0}, "density_g_per_cm3": 5.11, "hydrostatic_bulk_modulus_GPa": 67.1, "bulk_modulus_bounds_GPa": [67.1, 67.1], "shear_modulus_bounds_GPa": [17.4, 21.6], "universal_anisotropy_index": 1.2, "bulk_over_shear_modulus": 3.44, "young_moduli_along_x_y_z_GPa": [54.5, 54.5, 70.8], "linear_compressibilities_along_x_y_z_per_TPa": [5.02, 5.02, 4.86], "longitudinal_sound_speed_km_per_s": 4.27, "transverse_sound_speed_km_per_s": 1.95, "mean_sound_speed_km_per_s": 2.2, "debye_temperature_K": 227, "minimum_lattice_thermal_conductivity_W_per_m_K": 0.55}, "structure": {"cell": {"a": 7.782, "c": 19.203}, "sites": [["Ag", "3a", 0, 0, 0], ["Bi", "3a", 0, 0, 0.3663], ["In", "3a", 0, 0, 0.7494], ["In", "9b", 0.1595, 0.8405, 0.2069], ["S", "3a", 0, 0, 0.1308], ["S", "3a", 0, 0, 0.6152], ["S", "9b", 0.1611, 0.8389, 0.4648], ["S", "9b", 0.1732, 0.8268, 0.9487]], "relaxed_in": "r²SCAN", "starting_structure": "a calculated one from the Alexandria database"}, "ground_state": {"method": "r²SCAN", "program": "dft", "energy_above_hull_meV_per_atom": 22, "magnetic_order": "none"}, "run_times": {"this_property": ["r²SCAN relaxation in a fixed cell for the elastic constants, 5 runs (14 atoms, 9×9×9 k-mesh): from 72 s (3 steps) to 5.9 min (8 steps) on 16 vCPUs (AMD EPYC), summing to 22 min.", "r²SCAN single point for the elastic constants (14 atoms, 9×9×9 k-mesh): 19 s on 16 vCPUs (AMD EPYC).", "Together these used 5.9 vCPU-hours."]}}